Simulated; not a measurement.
{"formula": "NbCoAu", "space_group": "Cmcm", "property": "Bader charges", "method": {"name": "r²SCAN, with Bader's analysis of the density", "program": "our DFT code", "known_error": "In our tests on over 100 crystals, our DFT code's and VASP's mean charges of an element differed by 0.01 e in the median, and by about 0.3 e at most, in perchlorates, where our DFT code's match a calculation with all the electrons."}, "notes": ["A Bader charge is not an oxidation state: in a salt it's usually smaller, and in an alloy it also counts how the atoms share the space.", "Our own script averages the atoms' charges, and gives any maximum of the density on a bond between two like atoms of a non-metal or metalloid to those atoms.", "Electrons between the atoms, as in an electride, count as an atom's unless the density has a maximum there.", "The values leave out spin–orbit coupling.", "The remaining notes are on the crystal's structure and ground state.", "r²SCAN puts the magnetic metals Cr, Fe and Co too low in energy beside many of their compounds, so one that has been made can seem unstable, most of all where that element is among its competing phases.", "A non-collinear magnetic order, of which none was calculated, may be lower.", "r²SCAN can give a metal moments that are too large, or that the real one lacks, and can choose the wrong order."], "caution": "The crystal's structure or ground state is in some doubt; see the notes after the results.", "values": {"mean_charges_e": {"Nb": 1.21, "Co": -0.59, "Au": -0.62}, "mean_basin_volumes_Å3": {"Nb": 13.8, "Co": 12.8, "Au": 19.5}}, "structure": {"cell": {"a": 3.044, "b": 15.667, "c": 3.87}, "sites": [["Nb", "4c", 0, 0.0967, 0.25], ["Co", "4c", 0, 0.4583, 0.25], ["Au", "4c", 0, 0.2953, 0.25]], "relaxed_in": "r²SCAN", "starting_structure": "a calculated one from the Alexandria database"}, "ground_state": {"method": "r²SCAN", "program": "our DFT code", "energy_above_hull_meV_per_atom": 53, "magnetic_order": "antiferromagnetic"}, "notes_on_the_results": {"notes": ["The remaining notes are on the crystal's structure and ground state.", "In its magnetic order, a distortion strains the crystal by up to 1.0% and shifts atoms by up to 0.04 Å, which is averaged out in the structure that is given."]}, "run_times": {"this_property": ["Our DFT code, r²SCAN single point with Bader charges (12 atoms, 576 k-points, spin-polarised): 55 s on 16 vCPUs (AMD EPYC)."]}}